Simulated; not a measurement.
{"series": "A film of a tetragonal (P4mm) perovskite-type crystal (001), 17 cation planes thick, ending in BO₂, at −2% strain, between SrO-ended SrRuO₃(001) electrodes", "what_changes": "the film", "about": "These values are gathered from the members' own records, and the series may have further members that aren't given here. A pair of members is compared in the methods that have both. The methods disagree on it if two put it in opposite orders, each by more than any stated margin, and it's otherwise too close to tell if one is within that margin. Signs are counted likewise. A percentage is null where the mean size is within the margin. Agreement between methods doesn't show that they're right.", "quantities": [{"quantity": "the electron barrier at the top electrode, with the polarisation pointing towards it, with HSE06's band edges, in eV", "methods_and_checks": ["Each is a shorted, periodic stack at 0 K, relaxed in r²SCAN+rVV10 in VASP from one domain, with interfaces that the learned potential PET-MAD proposed. The other methods are single points on that structure. The electrodes are strained onto the film, by amounts and in cells that can differ between members. An alloy is one ordered arrangement. A stack with an electrode of pure Fe, Co or Ni has collinear spin, and any other has no spin, even if it's magnetic. A barrier is the distance from the Fermi level to the film's band edge, extrapolated to its outermost cations along the straight line of the electrostatic potential at its middle's atoms, whose slope is the field. In a polar (001) fluorite that line is fitted with a tail from each face, which falls to 31% a plane, so its field is the one that the middle would have without the faces' distortions. The values with HSE06's edges are r²SCAN+rVV10's, moved by HSE06's shift of the edge in the film's bulk, so for one bulk their changes are r²SCAN+rVV10's own. These ideal interfaces miss our marks against measured ones, which are rough, oxidised and full of defects. Our 52 barriers with HSE06's edges are a mean of 0.6 eV (28%) off, counting three that we couldn't calculate as wholly wrong, and their changes between electrodes 0.47 eV (94%), with 71% of signs right. In GaN the Fermi level always came out too near the valence band, by up to 1.2 eV. In our own tests, HSE06 in the whole stack differed from its edges alone by a mean of 0.15 eV, and by up to 0.7 (25%). An electrode twice as thick moved two stacks' barriers by up to 0.07 eV (3%), and Quantum ESPRESSO matched VASP's PBEsol barriers to a mean of 0.01 eV (under 1%). Faces of nearly the same energy can have very different barriers, and the search can miss a lower one. Between HfO₂, Hf₀.₅Zr₀.₅O₂ and ZrO₂ on one electrode, beyond the usual shift between those films, 30% of the barriers differed by over 0.25 eV (14% of their mean), and the worst by 2.5 eV, which can reverse the change on switching. So such a difference may come from the face that was found, and not from the film or electrode."], "members": [{"member": "BaTiO₃", "note": "Its cell has 15 Å², with an electrode strained by up to 1%. It has doubts on spin and carriers that may spill into the film in r²SCAN+rVV10.", "HSE06's edges on r²SCAN+rVV10's line-up": 0.54}, {"member": "PbTiO₃", "note": "Its cell has 14 Å², with an electrode strained by up to 3%. It has doubts on the k-mesh. "}]}, {"quantity": "the electron barrier at the top electrode, with the polarisation pointing towards it, in eV", "methods_and_checks": ["Each is a shorted, periodic stack at 0 K, relaxed in r²SCAN+rVV10 in VASP from one domain, with interfaces that the learned potential PET-MAD proposed. The other methods are single points on that structure. The electrodes are strained onto the film, by amounts and in cells that can differ between members. An alloy is one ordered arrangement. A stack with an electrode of pure Fe, Co or Ni has collinear spin, and any other has no spin, even if it's magnetic. A barrier is the distance from the Fermi level to the film's band edge, extrapolated to its outermost cations along the straight line of the electrostatic potential at its middle's atoms, whose slope is the field. In a polar (001) fluorite that line is fitted with a tail from each face, which falls to 31% a plane, so its field is the one that the middle would have without the faces' distortions. These ideal interfaces miss our marks against measured ones, which are rough, oxidised and full of defects. Our 52 barriers with HSE06's edges are a mean of 0.6 eV (28%) off, counting three that we couldn't calculate as wholly wrong, and their changes between electrodes 0.47 eV (94%), with 71% of signs right. In GaN the Fermi level always came out too near the valence band, by up to 1.2 eV. In our own tests, HSE06 in the whole stack differed from its edges alone by a mean of 0.15 eV, and by up to 0.7 (25%). An electrode twice as thick moved two stacks' barriers by up to 0.07 eV (3%), and Quantum ESPRESSO matched VASP's PBEsol barriers to a mean of 0.01 eV (under 1%). Faces of nearly the same energy can have very different barriers, and the search can miss a lower one. Between HfO₂, Hf₀.₅Zr₀.₅O₂ and ZrO₂ on one electrode, beyond the usual shift between those films, 30% of the barriers differed by over 0.25 eV (14% of their mean), and the worst by 2.5 eV, which can reverse the change on switching. So such a difference may come from the face that was found, and not from the film or electrode."], "members": [{"member": "BaTiO₃", "note": "Its cell has 15 Å², with an electrode strained by up to 1%. It has doubts on spin and carriers that may spill into the film in r²SCAN+rVV10.", "r²SCAN+rVV10": 0.14, "PBEsol": -0.05, "LDA": -0.1, "RPBE": -0.01, "TASK": 0.24}, {"member": "PbTiO₃", "note": "Its cell has 14 Å², with an electrode strained by up to 3%. It has doubts on the k-mesh. ", "r²SCAN+rVV10": -0.47, "PBEsol": -0.46, "LDA": -0.46, "RPBE": -0.46, "TASK": -0.47}], "agreement": {"margin": 0.05, "all methods": {"on_each_member's_sign": {"agree": 1, "disagree": 1}, "on_each_pair's_order": {"agree": 1, "disagree": 0}}, "PBEsol against r²SCAN+rVV10": {"on_each_member's_sign": {"agree": 1, "disagree": 0, "too_close_to_tell": 1}, "on_each_pair's_order": {"agree": 1, "disagree": 0}, "mean_difference": -0.09, "mean_absolute_difference_as_percent_of_the_mean_size": 32.8, "mean_absolute_difference_in_changes_between_members_as_percent_of_their_mean_size": 32.8}, "LDA against r²SCAN+rVV10": {"on_each_member's_sign": {"agree": 1, "disagree": 1}, "on_each_pair's_order": {"agree": 1, "disagree": 0}, "mean_difference": -0.115, "mean_absolute_difference_as_percent_of_the_mean_size": 41.0, "mean_absolute_difference_in_changes_between_members_as_percent_of_their_mean_size": 41.0}, "RPBE against r²SCAN+rVV10": {"on_each_member's_sign": {"agree": 1, "disagree": 0, "too_close_to_tell": 1}, "on_each_pair's_order": {"agree": 1, "disagree": 0}, "mean_difference": -0.07, "mean_absolute_difference_as_percent_of_the_mean_size": 26.2, "mean_absolute_difference_in_changes_between_members_as_percent_of_their_mean_size": 26.2}, "TASK against r²SCAN+rVV10": {"on_each_member's_sign": {"agree": 2, "disagree": 0}, "on_each_pair's_order": {"agree": 1, "disagree": 0}, "mean_difference": 0.05, "mean_absolute_difference_as_percent_of_the_mean_size": 16.4, "mean_absolute_difference_in_changes_between_members_as_percent_of_their_mean_size": 16.4}}}, {"quantity": "the electron barrier at the top electrode, with the polarisation pointing away from it, with HSE06's band edges, in eV", "methods_and_checks": ["Each is a shorted, periodic stack at 0 K, relaxed in r²SCAN+rVV10 in VASP from one domain, with interfaces that the learned potential PET-MAD proposed. The other methods are single points on that structure. The electrodes are strained onto the film, by amounts and in cells that can differ between members. An alloy is one ordered arrangement. A stack with an electrode of pure Fe, Co or Ni has collinear spin, and any other has no spin, even if it's magnetic. A barrier is the distance from the Fermi level to the film's band edge, extrapolated to its outermost cations along the straight line of the electrostatic potential at its middle's atoms, whose slope is the field. In a polar (001) fluorite that line is fitted with a tail from each face, which falls to 31% a plane, so its field is the one that the middle would have without the faces' distortions. The values with HSE06's edges are r²SCAN+rVV10's, moved by HSE06's shift of the edge in the film's bulk, so for one bulk their changes are r²SCAN+rVV10's own. These ideal interfaces miss our marks against measured ones, which are rough, oxidised and full of defects. Our 52 barriers with HSE06's edges are a mean of 0.6 eV (28%) off, counting three that we couldn't calculate as wholly wrong, and their changes between electrodes 0.47 eV (94%), with 71% of signs right. In GaN the Fermi level always came out too near the valence band, by up to 1.2 eV. In our own tests, HSE06 in the whole stack differed from its edges alone by a mean of 0.15 eV, and by up to 0.7 (25%). An electrode twice as thick moved two stacks' barriers by up to 0.07 eV (3%), and Quantum ESPRESSO matched VASP's PBEsol barriers to a mean of 0.01 eV (under 1%). Faces of nearly the same energy can have very different barriers, and the search can miss a lower one. Between HfO₂, Hf₀.₅Zr₀.₅O₂ and ZrO₂ on one electrode, beyond the usual shift between those films, 30% of the barriers differed by over 0.25 eV (14% of their mean), and the worst by 2.5 eV, which can reverse the change on switching. So such a difference may come from the face that was found, and not from the film or electrode."], "members": [{"member": "BaTiO₃", "note": "Its cell has 15 Å², with an electrode strained by up to 1%. It has doubts on spin and carriers that may spill into the film in r²SCAN+rVV10.", "HSE06's edges on r²SCAN+rVV10's line-up": 1.78}, {"member": "PbTiO₃", "note": "Its cell has 14 Å², with an electrode strained by up to 3%. It has doubts on the k-mesh. ", "HSE06's edges on r²SCAN+rVV10's line-up": 2.39}]}, {"quantity": "the electron barrier at the top electrode, with the polarisation pointing away from it, in eV", "methods_and_checks": ["Each is a shorted, periodic stack at 0 K, relaxed in r²SCAN+rVV10 in VASP from one domain, with interfaces that the learned potential PET-MAD proposed. The other methods are single points on that structure. The electrodes are strained onto the film, by amounts and in cells that can differ between members. An alloy is one ordered arrangement. A stack with an electrode of pure Fe, Co or Ni has collinear spin, and any other has no spin, even if it's magnetic. A barrier is the distance from the Fermi level to the film's band edge, extrapolated to its outermost cations along the straight line of the electrostatic potential at its middle's atoms, whose slope is the field. In a polar (001) fluorite that line is fitted with a tail from each face, which falls to 31% a plane, so its field is the one that the middle would have without the faces' distortions. These ideal interfaces miss our marks against measured ones, which are rough, oxidised and full of defects. Our 52 barriers with HSE06's edges are a mean of 0.6 eV (28%) off, counting three that we couldn't calculate as wholly wrong, and their changes between electrodes 0.47 eV (94%), with 71% of signs right. In GaN the Fermi level always came out too near the valence band, by up to 1.2 eV. In our own tests, HSE06 in the whole stack differed from its edges alone by a mean of 0.15 eV, and by up to 0.7 (25%). An electrode twice as thick moved two stacks' barriers by up to 0.07 eV (3%), and Quantum ESPRESSO matched VASP's PBEsol barriers to a mean of 0.01 eV (under 1%). Faces of nearly the same energy can have very different barriers, and the search can miss a lower one. Between HfO₂, Hf₀.₅Zr₀.₅O₂ and ZrO₂ on one electrode, beyond the usual shift between those films, 30% of the barriers differed by over 0.25 eV (14% of their mean), and the worst by 2.5 eV, which can reverse the change on switching. So such a difference may come from the face that was found, and not from the film or electrode."], "members": [{"member": "BaTiO₃", "note": "Its cell has 15 Å², with an electrode strained by up to 1%. It has doubts on spin and carriers that may spill into the film in r²SCAN+rVV10.", "r²SCAN+rVV10": 1.38, "PBEsol": 1.05, "LDA": 1.0, "RPBE": 1.13, "TASK": 1.6}, {"member": "PbTiO₃", "note": "Its cell has 14 Å², with an electrode strained by up to 3%. It has doubts on the k-mesh. ", "PBEsol": 1.44, "LDA": 1.38, "RPBE": 1.52, "TASK": 2.13}]}, {"quantity": "the upward polarisation in the film's middle, as a share of the bulk's at the same strain, after relaxing from the upward state", "methods_and_checks": ["Each is a shorted, periodic stack at 0 K, relaxed in r²SCAN+rVV10 in VASP from one domain, with interfaces that the learned potential PET-MAD proposed. The other methods are single points on that structure. The electrodes are strained onto the film, by amounts and in cells that can differ between members. An alloy is one ordered arrangement. A stack with an electrode of pure Fe, Co or Ni has collinear spin, and any other has no spin, even if it's magnetic. The barriers' changes on switching also miss our mark. Eight are a mean of 0.7 eV (130%) from measured ones, which is worse than guessing no change. SrRuO₃'s screening length on BaTiO₃ is 2.1 and 3.4 times two measured ones. An electrode twice as thick moved two stacks' changes by 0.05 eV (14 and 10%). Faces of nearly the same energy can have very different barriers, and the search can miss a lower one. Between HfO₂, Hf₀.₅Zr₀.₅O₂ and ZrO₂ on one electrode, beyond the usual shift between those films, 30% of the barriers differed by over 0.25 eV (14% of their mean), and the worst by 2.5 eV, which can reverse the change on switching. So such a difference may come from the face that was found, and not from the film or electrode."], "members": [{"member": "BaTiO₃", "note": "Its cell has 15 Å², with an electrode strained by up to 1%. It has doubts on spin and carriers that may spill into the film in r²SCAN+rVV10.", "r²SCAN+rVV10": 0.78}, {"member": "PbTiO₃", "note": "Its cell has 14 Å², with an electrode strained by up to 3%. It has doubts on the k-mesh. ", "r²SCAN+rVV10": 0.67}]}, {"quantity": "the top electrode's electron barrier with the polarisation pointing away from it, less that with it pointing towards it, in eV", "methods_and_checks": ["Each is a shorted, periodic stack at 0 K, relaxed in r²SCAN+rVV10 in VASP from one domain, with interfaces that the learned potential PET-MAD proposed. The other methods are single points on that structure. The electrodes are strained onto the film, by amounts and in cells that can differ between members. An alloy is one ordered arrangement. A stack with an electrode of pure Fe, Co or Ni has collinear spin, and any other has no spin, even if it's magnetic. A barrier is the distance from the Fermi level to the film's band edge, extrapolated to its outermost cations along the straight line of the electrostatic potential at its middle's atoms, whose slope is the field. In a polar (001) fluorite that line is fitted with a tail from each face, which falls to 31% a plane, so its field is the one that the middle would have without the faces' distortions. A cubic electrode on a perovskite starts from one registry in both polarities, and otherwise each polarity has its own lowest interfaces. A change in their bonding can outweigh the imperfect screening, and reverse the sign. The barriers' changes on switching also miss our mark. Eight are a mean of 0.7 eV (130%) from measured ones, which is worse than guessing no change. SrRuO₃'s screening length on BaTiO₃ is 2.1 and 3.4 times two measured ones. An electrode twice as thick moved two stacks' changes by 0.05 eV (14 and 10%). Faces of nearly the same energy can have very different barriers, and the search can miss a lower one. Between HfO₂, Hf₀.₅Zr₀.₅O₂ and ZrO₂ on one electrode, beyond the usual shift between those films, 30% of the barriers differed by over 0.25 eV (14% of their mean), and the worst by 2.5 eV, which can reverse the change on switching. So such a difference may come from the face that was found, and not from the film or electrode."], "members": [{"member": "BaTiO₃", "note": "Its cell has 15 Å², with an electrode strained by up to 1%. It has doubts on spin and carriers that may spill into the film in r²SCAN+rVV10.", "r²SCAN+rVV10": 1.24, "PBEsol": 1.1, "LDA": 1.1, "RPBE": 1.13, "TASK": 1.37}, {"member": "PbTiO₃", "note": "Its cell has 14 Å², with an electrode strained by up to 3%. It has doubts on the k-mesh. "}]}, {"quantity": "the top electrode's effective screening length, in Å", "methods_and_checks": ["Each is a shorted, periodic stack at 0 K, relaxed in r²SCAN+rVV10 in VASP from one domain, with interfaces that the learned potential PET-MAD proposed. The other methods are single points on that structure. The electrodes are strained onto the film, by amounts and in cells that can differ between members. An alloy is one ordered arrangement. A stack with an electrode of pure Fe, Co or Ni has collinear spin, and any other has no spin, even if it's magnetic. A barrier is the distance from the Fermi level to the film's band edge, extrapolated to its outermost cations along the straight line of the electrostatic potential at its middle's atoms, whose slope is the field. In a polar (001) fluorite that line is fitted with a tail from each face, which falls to 31% a plane, so its field is the one that the middle would have without the faces' distortions. The effective screening length is ε₀ times the barrier's change on switching, over the displacement field's. A cubic electrode on a perovskite starts from one registry in both polarities, and otherwise each polarity has its own lowest interfaces. A change in their bonding can outweigh the imperfect screening, and reverse the sign. The barriers' changes on switching also miss our mark. Eight are a mean of 0.7 eV (130%) from measured ones, which is worse than guessing no change. SrRuO₃'s screening length on BaTiO₃ is 2.1 and 3.4 times two measured ones. An electrode twice as thick moved two stacks' changes by 0.05 eV (14 and 10%). Faces of nearly the same energy can have very different barriers, and the search can miss a lower one. Between HfO₂, Hf₀.₅Zr₀.₅O₂ and ZrO₂ on one electrode, beyond the usual shift between those films, 30% of the barriers differed by over 0.25 eV (14% of their mean), and the worst by 2.5 eV, which can reverse the change on switching. So such a difference may come from the face that was found, and not from the film or electrode."], "members": [{"member": "BaTiO₃", "note": "Its cell has 15 Å², with an electrode strained by up to 1%. It has doubts on spin and carriers that may spill into the film in r²SCAN+rVV10.", "r²SCAN+rVV10": 0.166}, {"member": "PbTiO₃", "note": "Its cell has 14 Å², with an electrode strained by up to 3%. It has doubts on the k-mesh. "}]}, {"quantity": "the field along the polarisation, in MV/cm", "methods_and_checks": ["Each is a shorted, periodic stack at 0 K, relaxed in r²SCAN+rVV10 in VASP from one domain, with interfaces that the learned potential PET-MAD proposed. The other methods are single points on that structure. The electrodes are strained onto the film, by amounts and in cells that can differ between members. An alloy is one ordered arrangement. A stack with an electrode of pure Fe, Co or Ni has collinear spin, and any other has no spin, even if it's magnetic. A barrier is the distance from the Fermi level to the film's band edge, extrapolated to its outermost cations along the straight line of the electrostatic potential at its middle's atoms, whose slope is the field. In a polar (001) fluorite that line is fitted with a tail from each face, which falls to 31% a plane, so its field is the one that the middle would have without the faces' distortions. A cubic electrode on a perovskite starts from one registry in both polarities, and otherwise each polarity has its own lowest interfaces. A change in their bonding can outweigh the imperfect screening, and reverse the sign. The barriers' changes on switching also miss our mark. Eight are a mean of 0.7 eV (130%) from measured ones, which is worse than guessing no change. SrRuO₃'s screening length on BaTiO₃ is 2.1 and 3.4 times two measured ones. An electrode twice as thick moved two stacks' changes by 0.05 eV (14 and 10%). Faces of nearly the same energy can have very different barriers, and the search can miss a lower one. Between HfO₂, Hf₀.₅Zr₀.₅O₂ and ZrO₂ on one electrode, beyond the usual shift between those films, 30% of the barriers differed by over 0.25 eV (14% of their mean), and the worst by 2.5 eV, which can reverse the change on switching. So such a difference may come from the face that was found, and not from the film or electrode."], "members": [{"member": "BaTiO₃", "note": "Its cell has 15 Å², with an electrode strained by up to 1%. It has doubts on spin and carriers that may spill into the film in r²SCAN+rVV10.", "r²SCAN+rVV10": -3.75, "PBEsol": -3.34, "LDA": -3.32, "RPBE": -3.43, "TASK": -4.13}, {"member": "PbTiO₃", "note": "Its cell has 14 Å², with an electrode strained by up to 3%. It has doubts on the k-mesh. "}]}]}